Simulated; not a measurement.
{"material": "amorphous Zn₅₅In₄₅ oxide", "family": "amorphous oxide semiconductors", "design": {"base": "Zn", "second": "In", "second_percent": 45, "third": null, "third_percent": 0, "fourth": null, "fourth_percent": 0}, "nominal_atomic_percent": {"In": 20.22, "O": 55.06, "Zn": 24.72}, "method": "One cell of this glass, which learned potentials quenched from the melt and DFT then relaxed. One cell's values scatter about the glass's. Springs kept the hot anions from pairing. So fast a quench leaves more disorder than a real glass has, and the composition may really crystallise or unmix. VASP then calculated the cells in r²SCAN+rVV10 at one k-point, without spin. A cell counts as relaxed if no force is over 0.15 eV/Å. A learned potential proposes how the ions follow a strain or a field, and directions in which it slides are pinned. That can leave one cell's modulus a fifth too high. The moduli are Voigt's averages, an upper bound. Neighbours are counted within 1.32 times the cation's usual distance to its three nearest anions, and their means are over the cations. The mean bond length averages each kind of bond's median. The formation energy is from the elements' crystals and molecules, whose runs had their own cutoff and k-meshes, with no correction. The electrons' responses are plain r²SCAN's. ε∞ is from our DFT code, by perturbation theory on a 3×3×3 mesh, with the cells as VASP had relaxed them. The ions' part of κ is VASP's, with Born charges from a finite field at one k-point. The spectrum is VASP's, of independent electrons on a 3×3×3 mesh, with the empty bands raised by HSE06's shift. Tauc's line is fitted where α is 30,000 to 200,000 per cm, and no gap is given where it ends well below the cells' lowest transitions. The index is at 633 nm, from our DFT code's ε∞, with that spectrum's dispersion.", "check_against_measurements": {"summary": "Against measurements on dense films and bulk glasses of oxides and oxynitrides, this method's mean error, and its root-mean-square error in a change, were: density 1% low and 5% (45 cases); Young's modulus 18% low and 21% (29 cases); index 1% high and 3% (34 cases); dielectric constant κ 3% low and 37% (76 cases); Tauc gap 13% low and 23% (31 cases, and 1 with no value). Over amorphous materials of all sorts, they were 1% high and 2% for 50 bond lengths, and 1% high and 13% for 53 coordination numbers. No formation energy or thermal conductivity was compared. Those cases had ε∞ from VASP's finite field at one k-point, so the index and κ with our DFT code's ε∞ haven't been compared with measurements.", "properties": {"density": {"bar": "met", "least_change_taken_as_resolved": "12%"}, "Young's modulus": {"bar": "missed, with an error in a change of 21% (23% among films), against a bar of 11% and 64% for predicting no change", "least_change_taken_as_resolved": "26%"}, "refractive index": {"bar": "missed, with an error in a change of 4.1% among films, against a bar of 3.5% and 19% for predicting no change", "least_change_taken_as_resolved": "7%"}, "dielectric constant κ": {"bar": "missed, with an error in a change of 37% (45% among films), against a bar of 15% and 90% for predicting no change", "least_change_taken_as_resolved": "57%"}, "mean bond length": {"bar": "missed, with an error in a change of 2.7% among films, against a bar of 2% and 22% for predicting no change", "least_change_taken_as_resolved": "4%"}, "mean coordination number": {"bar": "missed, with an error in a change of 13% (15% among films), against a bar of 10% and 69% for predicting no change", "least_change_taken_as_resolved": "17%"}}}, "atoms_in_the_cell": {"In": 20, "O": 54, "Zn": 24}, "density_g_per_cm3": 6.274, "youngs_modulus_gpa": 101.797, "mean_coordination": 4.75, "mean_bond_length_angstrom": 2.064, "formation_energy_ev_per_atom": -1.653, "static_dielectric_constant": 13.789, "refractive_index": 2.236, "bulk_modulus_gpa": 111.106, "shear_modulus_gpa": 37.778, "electronic_dielectric_constant": 4.559, "hse06_gap_between_levels_at_gamma_ev": 1.882, "failures": [], "structure_from_the_learned_potential": {"cubic_cell_side_angstrom": 10.807, "positions_angstrom": {"In": [[5.235, 6.94, 3.438], [5.343, 9.604, 10.46], [7.328, 6.992, 0.763], [0.616, 4.405, 4.944], [2.1, 1.192, 3.928], [8.352, 5.742, 6.257], [3.63, 3.237, 10.117], [8.182, 0.14, 9.767], [1.212, 5.343, 0.144], [10.608, 9.607, 3.823], [10.805, 1.548, 6.375], [9.728, 2.145, 1.972], [5.725, 1.339, 1.808], [5.037, 0.233, 5.24], [6.937, 3.526, 10.522], [3.555, 4.205, 2.995], [2.856, 0.405, 8.503], [7.786, 10.018, 2.72], [6.1, 5.972, 8.742], [5.668, 7.914, 6.383]], "O": [[2.055, 5.419, 3.727], [0.996, 1.097, 2.126], [3.871, 2.32, 8.229], [6.722, 6.559, 4.991], [8.527, 8.245, 10.434], [4.198, 4.329, 5.231], [6.696, 8.202, 2.523], [10.12, 3.574, 6.708], [1.791, 2.612, 5.459], [5.537, 2.0, 6.233], [6.423, 0.682, 3.634], [2.456, 6.816, 10.127], [3.698, 2.133, 2.748], [2.289, 1.576, 10.292], [9.862, 1.155, 0.042], [3.49, 10.598, 6.657], [8.753, 9.045, 4.65], [2.885, 4.421, 0.923], [5.399, 5.074, 2.469], [5.578, 7.507, 10.486], [7.047, 10.65, 0.792], [7.663, 5.41, 10.176], [7.612, 3.661, 4.598], [4.388, 6.732, 7.599], [9.681, 9.309, 1.989], [0.589, 3.982, 9.562], [0.425, 9.267, 10.231], [10.591, 3.683, 3.048], [1.482, 8.52, 7.335], [6.408, 9.727, 5.953], [0.773, 0.057, 5.139], [9.108, 9.791, 8.121], [4.992, 4.791, 9.999], [7.596, 2.158, 9.014], [4.287, 10.577, 1.235], [3.684, 7.347, 2.06], [1.637, 9.109, 1.899], [0.748, 0.822, 8.175], [1.532, 5.508, 6.568], [8.202, 5.994, 2.398], [8.696, 1.214, 6.28], [9.866, 6.015, 4.776], [1.108, 8.134, 4.558], [4.018, 7.636, 5.035], [7.656, 2.866, 1.611], [3.425, 10.361, 4.052], [6.256, 10.554, 8.874], [9.905, 6.526, 7.584], [0.24, 6.535, 1.493], [7.273, 7.247, 7.583], [3.395, 9.433, 9.522], [7.057, 4.445, 7.288], [5.309, 2.227, 0.032], [9.162, 0.759, 3.385]], "Zn": [[2.776, 1.031, 1.229], [3.575, 2.869, 6.397], [0.193, 4.91, 7.936], [0.435, 7.197, 6.183], [3.298, 5.979, 5.887], [3.514, 9.279, 2.478], [2.419, 9.285, 5.624], [0.244, 9.635, 8.338], [1.769, 7.208, 2.914], [8.297, 2.883, 7.349], [4.13, 6.242, 0.39], [2.92, 7.735, 8.409], [0.428, 2.034, 9.75], [8.823, 7.831, 8.601], [2.164, 8.632, 0.075], [7.189, 4.352, 2.87], [6.027, 3.884, 5.652], [10.172, 8.023, 0.581], [8.179, 7.35, 3.89], [5.803, 1.473, 8.132], [0.222, 10.472, 0.97], [7.934, 1.775, 4.531], [9.99, 5.463, 2.757], [8.246, 10.056, 6.364]]}}, "structure_relaxed_by_dft": {"cubic_cell_side_angstrom": 10.777, "positions_angstrom": {"In": [[5.222, 6.921, 3.438], [5.325, 9.578, 10.433], [7.296, 6.993, 0.763], [0.606, 4.394, 4.927], [2.1, 1.185, 3.91], [8.325, 5.7, 6.242], [3.606, 3.225, 10.078], [8.161, 0.1, 9.743], [1.203, 5.32, 0.167], [10.612, 9.567, 3.789], [10.77, 1.541, 6.337], [9.693, 2.139, 1.96], [5.712, 1.339, 1.798], [5.029, 0.238, 5.227], [6.917, 3.513, 10.484], [3.552, 4.19, 2.987], [2.85, 0.396, 8.474], [7.768, 9.997, 2.73], [6.082, 5.957, 8.723], [5.65, 7.904, 6.372]], "O": [[2.033, 5.385, 3.697], [0.991, 1.125, 2.116], [3.852, 2.317, 8.195], [6.7, 6.539, 4.98], [8.477, 8.262, 10.398], [4.185, 4.334, 5.197], [6.653, 8.196, 2.516], [10.083, 3.571, 6.68], [1.783, 2.606, 5.436], [5.525, 2.004, 6.208], [6.408, 0.694, 3.629], [2.435, 6.788, 10.112], [3.709, 2.123, 2.747], [2.278, 1.553, 10.252], [9.82, 1.15, 0.041], [3.528, 10.517, 6.662], [8.759, 9.017, 4.635], [2.866, 4.383, 0.927], [5.385, 5.07, 2.435], [5.554, 7.482, 10.445], [7.03, 10.625, 0.797], [7.648, 5.404, 10.159], [7.611, 3.689, 4.606], [4.373, 6.71, 7.579], [9.646, 9.291, 1.974], [0.581, 3.961, 9.553], [0.426, 9.249, 10.197], [10.542, 3.677, 3.04], [1.48, 8.49, 7.309], [6.406, 9.696, 5.904], [0.781, 0.049, 5.121], [9.088, 9.763, 8.089], [4.968, 4.775, 9.969], [7.584, 2.135, 9.001], [4.279, 10.546, 1.236], [3.663, 7.318, 2.062], [1.624, 9.112, 1.915], [0.75, 0.825, 8.133], [1.527, 5.481, 6.548], [8.175, 5.995, 2.383], [8.671, 1.212, 6.264], [9.829, 6.011, 4.762], [1.112, 8.091, 4.545], [3.999, 7.628, 5.022], [7.626, 2.859, 1.61], [3.422, 10.329, 4.05], [6.234, 10.512, 8.841], [9.876, 6.499, 7.565], [0.236, 6.535, 1.49], [7.253, 7.228, 7.558], [3.38, 9.399, 9.508], [7.016, 4.428, 7.29], [5.284, 2.213, 0.018], [9.15, 0.768, 3.389]], "Zn": [[2.772, 1.02, 1.217], [3.559, 2.875, 6.373], [0.205, 4.888, 7.924], [0.42, 7.177, 6.164], [3.291, 5.97, 5.898], [3.519, 9.251, 2.475], [2.439, 9.233, 5.604], [0.247, 9.609, 8.301], [1.769, 7.181, 2.906], [8.271, 2.864, 7.339], [4.123, 6.209, 0.401], [2.903, 7.707, 8.397], [0.414, 2.013, 9.714], [8.803, 7.807, 8.573], [2.158, 8.605, 0.092], [7.173, 4.348, 2.864], [6.002, 3.882, 5.641], [10.133, 8.01, 0.566], [8.171, 7.33, 3.886], [5.797, 1.47, 8.108], [0.229, 10.464, 0.956], [7.912, 1.791, 4.524], [9.96, 5.468, 2.749], [8.237, 10.022, 6.334]]}}, "run_times": ["r²SCAN response to a field in our DFT code, 4 runs (98 to 100 atoms): 26 to 33 s each on one H100."]}